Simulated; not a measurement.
{"formula": "Co5Ni5Pt2", "space_group": "C2/m", "property": "orbital make-up of the electronic states", "method": {"name": "r²SCAN, with Löwdin's projections of the states", "program": "our DFT code", "known_error": "In our tests on 61 crystals, our DFT code and VASP agreed within 0.05 eV on a centre and 1 point on a share nine times in ten, but another choice of orbitals often changes a share by 10 to 60% of itself, and typically moves a centre by 0.1 eV, or by 0.3 for an early metal's d and 0.7 for a metal's p."}, "notes": ["Our DFT code projects the states on free atoms' orbitals, made orthogonal by Löwdin's method, and our own script averages over energy, so counts and shares are approximate.", "A shell's centre is the mean energy of the middle 80% of its filled states, over all its element's atoms, and its marks are the means around their 10% and 90% points. Its count includes its share of the bonds, so a formally empty shell has one too.", "Energies are from the Fermi level, and states are counted down to −12 eV. A shell may have gaps between its marks, so its centre is a mean and needn't be a level. Weight in a distant band can pull a mark far out, and the centre too.", "Densities of states are of both spins, and are converged to about 5%, except beside narrow peaks and in dips. Those at the Fermi level are averaged over about 0.1 eV, so beside a steep edge they take in its tail.", "The rest of the states lies in shells that aren't named, such as most elements' outer s, or in no orbital, as between the atoms. Most metals' empty p shells aren't projected on, so their neighbours' counts and shares take in part of that weight.", "These states are calculated without spin–orbit coupling, which would split Pt 5d.", "The remaining notes are on the crystal's structure and ground state.", "r²SCAN puts the magnetic metals Cr, Fe and Co too low in energy beside many of their compounds, so one that has been made can seem unstable, most of all where that element is among its competing phases.", "r²SCAN can give a metal moments that are too large, or that the real one lacks, and can choose the wrong order."], "values": {"filled_shells": {"Co 3d": {"electrons_per_atom": 7.7, "centre_eV": -2.95, "lower_mark_eV": -5.1, "upper_mark_eV": -0.9}, "Ni 3d": {"electrons_per_atom": 8.8, "centre_eV": -2.24, "lower_mark_eV": -4.3, "upper_mark_eV": -0.8}, "Pt 5d": {"electrons_per_atom": 9.0, "centre_eV": -4.08, "lower_mark_eV": -6.2, "upper_mark_eV": -1.2}}, "states_at_the_fermi_level_per_eV_per_atom": 0.64, "mean_states_per_eV_per_atom_in_ranges_from_the_fermi_level": {"−1.5 to 0 eV": 1.43, "−0.3 to 0 eV": 0.86, "0 to 0.3 eV": 0.72, "0 to 1.5 eV": 0.91}, "shares_at_the_fermi_level_percent": {"Co 3d": 40, "Ni 3d": 37, "Pt 5d": 9, "the rest": 14}, "states_at_the_fermi_level_per_eV_per_atom_of_its_element": {"Co 3d": 0.62, "Ni 3d": 0.57, "Pt 5d": 0.33}}, "structure": {"cell": {"a": 10.664, "b": 3.651, "c": 7.974, "beta": 116.76}, "sites": [["Co", "2a", 0, 0, 0], ["Co", "4i", 0.0897, 0, 0.7642], ["Co", "4i", 0.2517, 0, 0.238], ["Ni", "2d", 0, 0.5, 0.5], ["Ni", "4i", 0.3329, 0, -0.0014], ["Ni", "4i", 0.4224, 0, 0.7633], ["Pt", "4i", 0.1601, 0, 0.5007]], "relaxed_in": "r²SCAN", "starting_structure": "a calculated one from the Alexandria database"}, "ground_state": {"method": "r²SCAN", "program": "our DFT code", "energy_above_hull_meV_per_atom": 40, "magnetic_order": "ferromagnetic"}, "notes_on_the_results": {"notes": ["Within 1.5 eV of the Fermi level the density of states, per eV and atom and averaged over about 0.1 eV, is highest (2.56) at −1.45 eV. Within 1.5 eV of the Fermi level it is lowest (0.32) at the upper end of that range."]}, "run_times": {"this_property": ["Our DFT code, r²SCAN single point with density of states (12 atoms, 11×11×11 k-mesh, 20×20×20 k-mesh for the density of states, spin-polarised): 14 min on 16 vCPUs (Intel Xeon)."]}}